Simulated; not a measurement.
{"formula": "CsAlF4", "space_group": "I4/mcm", "property": "refractive index and optical absorption", "method": {"name": "r²SCAN by independent particles, moved to HSE06's gap, without excitons, local fields, phonons or spin–orbit coupling", "program": "dft", "known_error": "In our tests on 54 crystals with direct gaps over 1.2 eV, it missed the refractive index measured below the gap by 3% on average, while Abbe numbers were about a quarter too high, and absorption near the edge was often only half the measured."}, "notes": ["The onsets rest on HSE06's gap, which is too narrow in such halides, and leave out excitons, which lower a real edge and so take back part of that error. In our tests on five, that gap lay from 1.5 eV under the measured edge of absorption to 0.3 above it.", "The remaining notes are on the crystal's structure and ground state.", "A measured crystal that otherwise matches it is reported with a distortion to a lower symmetry, which the calculated one lacks.", "A real form can lie above another if it is made at high pressure or temperature. DFT can also misrank two forms, as r²SCAN puts rutile above anatase, and hcp Co above bcc.", "The gap of a halide in r²SCAN is typically 25 to 35% too narrow, by our tests."], "values": {"refractive_index_at_long_wavelengths": 1.46, "electronic_permittivity": 2.12, "refractive_index_at_589_nm": 1.46, "birefringence_at_long_wavelengths": 0.005, "birefringence_at_589_nm": 0.005, "abbe_number": 110, "onset_of_direct_absorption_at_1_per_μm_eV": 9.62, "onset_above_band_gap_eV": 0.25, "onset_of_direct_absorption_at_10_per_μm_eV": 10.68, "direct_absorption_at_589_nm_per_μm": 0, "efficiency_of_an_ideal_solar_cell_0.5_μm_thick_by_direct_absorption_percent": 0.0}, "structure": {"cell": {"a": 11.817, "c": 13.372}, "sites": [["Cs", "4a", 0, 0, 0.25], ["Cs", "16l", 0.1601, 0.6601, 0.1831], ["Al", "4d", 0, 0.5, 0], ["Al", "16k", 0.0756, 0.2083, 0], ["F", "8g", 0, 0.5, 0.1311], ["F", "8h", 0.2839, 0.7839, 0], ["F", "16k", 0.0005, 0.6548, 0], ["F", "16k", 0.0681, 0.8572, 0], ["F", "32m", 0.0773, 0.2098, 0.1314]], "relaxed_in": "r²SCAN", "starting_structure": "a measured one from the Crystallography Open Database"}, "ground_state": {"method": "r²SCAN", "program": "dft", "energy_above_hull_meV_per_atom": 8, "magnetic_order": "none"}, "notes_on_the_results": {"notes": ["Every transition is moved up by 1.28 eV, which makes the least direct gap 9.38 eV, as in HSE06. That is also its band gap, to within 0.02 eV.", "The transition across r²SCAN's least direct gap, at Γ, is forbidden or nearly so: its Kane energy 2|p|²/m is under 0.01 eV. The first transition at that point whose mean Kane energy is 1 eV or more lies 0.21 eV higher.", "Some polarisation reaches 1 per μm at 9.61 eV, and at 10.09 eV all of them do, a spread of 0.48 eV. By axis, it is first reached at 9.61 eV across c and 10.09 eV along c.", "The remaining notes are on the crystal's structure and ground state.", "The crystal's relaxation began in space group I-4c2 with 60 atoms in the primitive cell, and ended within 0.03 Å of the higher symmetry of space group I4/mcm.", "The crystal lies 8 meV per atom above another structure of this formula, a measured one (COD 7221224) in space group P-62m."]}, "run_times": {"this_property": ["HSE06 single point with band energies (60 atoms, 2×2×2 k-mesh, bands at 1 k-point): 33 s on 32 vCPUs (Intel Xeon).", "r²SCAN single point with independent-particle optics (60 atoms, 3×3×3 k-mesh, 434 bands, k·p interpolation between the k-points): 2.3 min on 16 vCPUs (Intel Xeon).", "r²SCAN single point with independent-particle optics (60 atoms, 3×3×3 k-mesh, 1 k-point for the optics, 153 empty bands): 24 s on 16 vCPUs (AMD EPYC).", "Together these used 61 vCPU-minutes."]}}